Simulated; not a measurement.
{"formula": "NiRhIrPt", "space_group": "P4mm", "property": "band gap", "method": {"name": "HSE06, without phonons or spin–orbit coupling", "program": "dft", "known_error": "In our tests HSE06 closed several narrow gaps, of up to 0.3 eV, and an optical one of 0.75 eV. A zero can also be false where the real crystal has a lower symmetry."}, "notes": ["The remaining notes are on the crystal's structure and ground state.", "r²SCAN can give a metal moments that are too large, or that the real one lacks, and can choose the wrong order."], "caution": "The crystal's structure or ground state is in some doubt; see the notes after the results.", "structure": {"cell": {"a": 2.703, "c": 7.383}, "sites": [["Ni", "1a", 0, 0, 0], ["Rh", "1a", 0, 0, 0.4841], ["Ir", "1b", 0.5, 0.5, 0.2329], ["Pt", "1b", 0.5, 0.5, 0.7564]], "relaxed_in": "r²SCAN", "starting_structure": "a calculated one from the Alexandria database"}, "values": {"band_gap_eV": 0.0}, "ground_state": {"method": "r²SCAN", "program": "dft", "energy_above_hull_meV_per_atom": 35, "band_gap_eV": 0.0, "band_gap_with_spin_orbit_eV": 0.0, "magnetic_order": "antiferromagnetic", "kind_of_order_is_decided_in_this_method": false}, "notes_on_the_results": {"notes": ["The remaining notes are on the crystal's structure and ground state.", "The magnetic order is undecided, since the lowest states are too close to rank with confidence."]}, "run_times": {"this_property": ["HSE06 single point with band energies (8 atoms, 128 k-points, bands at 9 k-points, spin-polarised): 63 s on 16 vCPUs (AMD EPYC).", "HSE06 single point (8 atoms, 128 k-points, spin-polarised): 39 s on 16 vCPUs (AMD EPYC).", "Together these used 27 vCPU-minutes."]}}